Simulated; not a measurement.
{"formula": "SrCaMnTe3", "space_group": "Cmcm", "property": "orbital make-up of the electronic states", "method": {"name": "r²SCAN+rVV10, with Löwdin's projections of the states", "program": "our DFT code", "known_error": "In our tests on 61 crystals, our DFT code and VASP agreed within 0.05 eV on a centre and 1 point on a share nine times in ten, but another choice of orbitals often changes a share by 10 to 60% of itself, and typically moves a centre by 0.1 eV, or by 0.3 for an early metal's d and 0.7 for a metal's p."}, "notes": ["Our DFT code projects the states on free atoms' orbitals, made orthogonal by Löwdin's method, and our own script averages over energy, so counts and shares are approximate.", "A shell's centre is the mean energy of the middle 80% of its filled states, over all its element's atoms, and its marks are the means around their 10% and 90% points. Its count includes its share of the bonds, so a formally empty shell has one too.", "Energies are from the valence-band top, and states are counted down to −12 eV, or −17 for Te 5s and Te 5p. A shell may have gaps between its marks, so its centre is a mean and needn't be a level. Weight in a distant band can pull a mark far out, and the centre too.", "The shares of the highest filled and the lowest empty state are means over any states that are degenerate with them. Those within 0.3 eV can differ, since a flatter band nearby can outweigh that state.", "The rest of the states lies in shells that aren't named, such as most elements' outer s, or in no orbital, as between the atoms. Most metals' empty p shells aren't projected on, so their neighbours' counts and shares take in part of that weight.", "The empty d shells of Sr and Ca are projected on for the shares, and not for the counts.", "The d shells of Sr and Ca are wide enough to take in part of the neighbours' states, so their weight in the filled states can be too high.", "These states are calculated without spin–orbit coupling, which would split Te 5p.", "The remaining notes are on the crystal's structure and ground state.", "Without a U, the gap in r²SCAN+rVV10 of a compound with moments on an open d shell can be several times too narrow.", "With spin–orbit coupling a gap in r²SCAN+rVV10 is usually too narrow, so it needn't be nearer the real one than the gap without.", "r²SCAN+rVV10 can choose the wrong magnetic order, or give one to a crystal that really has none."], "caution": "The crystal's structure or ground state is in some doubt; see the notes after the results.", "values": {"filled_shells": {"Mn 3d": {"electrons_per_atom": 5.4, "centre_eV": -2.85, "lower_mark_eV": -3.5, "upper_mark_eV": -0.9}, "Te 5s": {"electrons_per_atom": 1.8, "centre_eV": -10.25, "lower_mark_eV": -10.9, "upper_mark_eV": -9.0}, "Te 5p": {"electrons_per_atom": 5.2, "centre_eV": -1.76, "lower_mark_eV": -3.4, "upper_mark_eV": -0.5}}, "shares_within_0.3_eV_of_the_valence_band_top_percent": {"Te 5p": 74, "Mn 3d": 14, "Ca 3d": 5, "Sr 4d": 3, "the rest": 3}, "shares_within_0.3_eV_of_the_conduction_band_bottom_percent": {"Mn 3d": 42, "Sr 4d": 26, "Ca 3d": 14, "Te 5p": 4, "Te 5s": 1, "the rest": 14}, "shares_of_the_highest_filled_state_percent": {"Te 5p": 72, "Mn 3d": 19, "Ca 3d": 4, "Sr 4d": 2, "Te 5s": 1, "the rest": 3}, "shares_of_the_lowest_empty_state_percent": {"Mn 3d": 34, "Sr 4d": 33, "Ca 3d": 18, "Te 5p": 1, "Te 5s": 1, "the rest": 13}}, "structure": {"cell": {"a": 4.447, "b": 14.626, "c": 11.74}, "sites": [["Sr", "4c", 0, 0.2426, 0.25], ["Ca", "4a", 0, 0, 0], ["Mn", "4c", 0, 0.528, 0.25], ["Te", "4c", 0, 0.9175, 0.25], ["Te", "8f", 0, 0.3572, 0.5706]], "relaxed_in": "r²SCAN+rVV10", "starting_structure": "a calculated one from the Open Quantum Materials Database"}, "ground_state": {"method": "r²SCAN+rVV10", "program": "our DFT code", "energy_above_hull_meV_per_atom": 44, "magnetic_order": "antiferromagnetic"}, "notes_on_the_results": {"notes": ["The remaining notes are on the crystal's structure and ground state.", "The ground state's band edges weren't searched for again with spin–orbit coupling, so its gap with that may be too wide."]}, "run_times": {"this_property": ["Our DFT code, r²SCAN+rVV10 single point with density of states, 2 runs (24 atoms, 36 k-points, 280-point k-mesh for the density of states, spin-polarised): 5.0 to 5.2 min each on 16 vCPUs (AMD EPYC).", "Of these, the runs added for the analysis of the shells (methods run: r²SCAN+rVV10) used 79 vCPU-minutes.", "Of these, the runs added for the analysis of the band edges (methods run: r²SCAN+rVV10) used 82 vCPU-minutes.", "A calculation may also rest on runs that weren't added for it."]}}